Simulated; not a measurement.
{"formula": "Zn3As2", "space_group": "P4_2/nmc", "property": "relaxed structure and ground state", "method": {"name": "rev-vdW-DF2", "program": "VASP 6.6.1", "in_general": "The crystal is relaxed with density functional theory in VASP, a plane-wave PAW code, using rev-vdW-DF2, a nonlocal van der Waals functional, with spin. DFT starts from a learned potential's guess (PET-MAD or PET-OMat) where that lies near the starting structure, and from the starting structure too where the guess goes far. A few collinear magnetic orders are tried wherever a moment survives, and the relaxation keeps the starting symmetry unless such an order lowers it. All this is at 0 K, for perfectly ordered crystals, without zero-point energy, spin–orbit coupling or a Hubbard U. VASP gives the energies, forces and stresses, and our own optimiser moves the atoms and the cell, with the stress corrected for the finite cutoff."}, "values": {"volume_Å3_per_atom": 20.71, "density_g_per_cm3": 5.55, "formation_energy_eV_per_atom": -0.126, "band_gap_eV": 0.0, "magnetic_order": "none"}, "structure": {"origin_choice": 2, "cell": {"a": 8.38, "c": 11.796}, "sites": [["Zn", "8g", 0.25, 0.0312, 0.1375], ["Zn", "8g", 0.25, 0.5028, 0.3964], ["Zn", "8g", 0.25, 0.529, 0.8606], ["As", "4c", 0.75, 0.25, 0.0024], ["As", "4d", 0.25, 0.25, 0.4971], ["As", "8f", 0.0015, 0.9985, 0.25]], "relaxed_in": "rev-vdW-DF2", "starting_structure": "a calculated one from the Materials Project", "before_relaxation": {"space_group": "P4_2/nmc", "origin_choice": 2, "cell": {"a": 8.327, "c": 11.736}, "sites": [["Zn", "8g", 0.25, 0.0304, 0.1362], ["Zn", "8g", 0.25, 0.5032, 0.3962], ["Zn", "8g", 0.25, 0.528, 0.8601], ["As", "4c", 0.75, 0.25, 0.0033], ["As", "4d", 0.25, 0.25, 0.4963], ["As", "8f", 0.0023, 0.9977, 0.25]]}}, "notes_on_the_results": {"notes": ["Relaxed Zn₃As₂: space group P4_2/nmc, 40 atoms in the primitive cell, 20.71 Å³ per atom, 5.55 g/cm³", "Neighbours: Zn1 has 4 As (1 at 2.47, 2 at 2.48 and 1 at 2.88 Å) and 3 Zn (1 at 3.07 and 2 at 3.16 Å) [ZnAs₄ tetrahedron, uneven bonds, angles 102 to 116°]. Zn2 has 4 As (1 at 2.42, 1 at 2.43 and 2 at 2.71 Å) and 5 Zn (1 at 3.07, 2 at 3.16 and 2 at 3.18 Å) [ZnAs₄ tetrahedron, uneven bonds, angles 101 to 120°]. Zn3 has 4 As (1 at 2.46, 2 at 2.49 and 1 at 2.84 Å) and 2 Zn at 3.18 Å [ZnAs₄ tetrahedron, uneven bonds, angles 102 to 116°]. As1 has 6 Zn (2 at 2.42, 2 at 2.46 and 2 at 2.88 Å). As2 has 6 Zn (2 at 2.43, 2 at 2.47 and 2 at 2.84 Å). As3 has 6 Zn (2 at 2.48, 2 at 2.49 and 2 at 2.71 Å).", "Formation energy: −0.126 eV per atom, from hcp Zn (space group P6_3/mmc) and grey As (space group R-3m).", "Magnetism: no moments. No lower state came from starting with parallel spins.", "Band gap (rev-vdW-DF2): none, as the valence and conduction bands overlap, by at least 0.05 eV. The density of states at the Fermi level, averaged over about 0.1 eV, is under 0.02 per eV per atom."]}, "run_times": {"this_calculation": ["The learned potential PET-MAD, first guess at the structure, which DFT may not use (40 atoms): 9 s on 4 vCPUs (AMD EPYC).", "VASP, rev-vdW-DF2 single point, 4 runs (40 atoms): from 4.5 min (8 k-points, spin-polarised, light settings) to 13 min (64 k-points) on 32 vCPUs, summing to 29 min.", "The learned potential PET-OMat, finite-difference Hessian to precondition DFT's relaxation (40 atoms): 13 s on 4 vCPUs (AMD EPYC).", "VASP, rev-vdW-DF2 relaxation (40 atoms, 36 k-points, 11 steps): 55 min on 32 vCPUs (Intel Xeon).", "VASP, rev-vdW-DF2 single point with band energies (40 atoms, 64 k-points, bands at 135 k-points): 58 min on 32 vCPUs (AMD EPYC).", "Together these used 76 vCPU-hours."]}}